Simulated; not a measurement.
{"material": "amorphous SiO₂/largely crystalline HfO₂ with an oxide layer of 75% Sc and 25% Mg", "family": "dipole layers between amorphous silica and largely crystalline hafnia", "design": {"dopant": "Mg", "codopant": "Sc", "share": 75}, "added_cations_1e14_per_cm2": {"Mg": 1.81, "Sc": 5.44}, "method": "Learned potentials made this structure. NEP89 quenched the two films, and PET-MAD relaxed them, and then, with every mass set to 25 u, melted the middle of the stack at 5000 K, held it at 3200 K for 4.5 ps, cooled it to 1400 K in 9 ps and then to 100 K, and relaxed it. r²SCAN at 500 eV (PAW, Γ point, dipole correction) then relaxed it for up to 12 steps, towards 0.12 eV/Å. Atoms tagged 0 stayed where the potentials put them, and those tagged 2 moved as one body. The undoped stacks' and crystalline oxides' values were calculated beforehand in the DFT code, with the same PAW files. A threshold shift is the vacuum step of a blank, which is the same stack with a layer of HfO₂, less this stack's.", "check_against_measurements": "This method missed its check: for six elements, differences between mean shifts were 0.32 V off, where 0.25 was allowed and predicting no change gives 0.44. That supports a large change's direction, and not its size. The other quantities are unchecked. Measured with Sc alone, in other stacks: −0.05 V for a whole film of its oxide, with fixed charge taken out (Adachi et al., ECS Transactions 11(4), 157, 2007).", "limits": "There is no silicon channel, gate metal or fixed charge, and the layer was put at the interface by hand. The potentials have no explicit long-range electrostatics. PET-MAD's energies favour large dipoles more than r²SCAN's do, so it probably exaggerates differences between layers. The slab's free faces can set its gap. The melt's height is fixed by an assumed volume for each oxide, which the added thickness mostly repeats.", "note": "This is one small glass. Its step scatters from glass to glass by 0.6 to 1.2 V, depending on the layer, so only the mean of many is a prediction. A state's shares are as the DFT code divides it among the atoms, and another division would give other shares.", "zero_of_the_shifts": "The blank only adds HfO₂ to HfO₂, which should shift nothing, yet its vacuum step lies 0.26 ± 0.05 V from that of the stack with no layer, for an unknown cause. So the zero of these shifts is unsure by about that much, and those from the blank were mostly more negative than the measured ones. This layer's mean shift is negative from the blank and positive from the stack with no layer, so the calculation doesn't show which way it moves a threshold.", "threshold_shift_of_all_cells_V": {"mean": -0.183, "standard_error": 0.07, "cells": 128, "mean_from_the_stack_with_no_layer": 0.082}, "r2SCAN": {"vacuum_step_hafnia_less_silica_eV": -1.43, "slab_gap_eV": 3.666, "highest_filled_state_shares": {"O": 0.95, "Si": 0.04, "Hf": 0.0, "Sc": 0.0, "Mg": 0.01}, "lowest_empty_state_shares": {"O": 0.22, "Si": 0.01, "Hf": 0.05, "Sc": 0.71, "Mg": 0.0}, "threshold_shift_V": -0.361, "largest_force_left_eV_per_angstrom": 0.106, "dopants": {"Mg": {"effective_coordination_number": 4.04, "oxygen_bond_angstrom": 1.974, "share_of_its_oxygens_on_Si": 0.89, "share_of_its_oxygens_on_Hf": 0.33}, "Sc": {"effective_coordination_number": 4.83, "oxygen_bond_angstrom": 2.105, "share_of_its_oxygens_on_Si": 0.24, "share_of_its_oxygens_on_Hf": 0.88}}, "Si_O_Si_bridges": 42, "oxygens_on_one_Si": 12, "O_O_bonds": 0}, "structure_from_the_learned_potentials": {"cell_angstrom": [10.5, 10.5, 28.0], "elements": "O O Si O Si O Si O O O O Si O Si O O Si O O O O O O Si O O O O Si O O O Si Si Si O O Si O O Si O Si O O Si Si O O Si O Si Si O Si Si O O O O O O O O O O O Si O O Si Si Hf O O Hf O Hf Hf O O O O O O Hf O Hf O O O O O Hf Hf O Hf Hf O O Hf Hf O O Hf Hf Hf O O Hf O Hf O O O O O O Hf Hf O O O Hf O Hf O O O O O O O O O O O O Hf O O O Hf Hf O Sc Mg O Sc Sc Mg O O O O O Sc Sc O O O O Sc", "tags": "1110001100010010101011111100111101111010010011000101000010111001101101012222221122122222112122221221112112112121112222121212112111211111211211211111111111111111111", "positions_angstrom": [[6.684, 2.683, 10.144], [3.422, 6.442, 9.388], [0.303, 6.172, 10.669], [10.055, 2.446, 8.838], [4.059, 4.326, 5.888], [10.076, 6.903, 7.68], [6.389, 6.658, 14.032], [8.204, 4.303, 12.484], [9.13, 8.247, 5.801], [6.52, 6.773, 7.643], [8.006, 0.011, 5.733], [3.944, 7.901, 10.009], [5.602, 4.932, 5.822], [1.937, 6.441, 5.58], [0.913, 7.331, 9.668], [5.473, 0.71, 6.47], [5.782, 1.594, 10.94], [7.048, 4.171, 7.875], [5.206, 2.228, 12.328], [9.766, 10.467, 7.586], [9.047, 0.523, 10.126], [5.533, 7.944, 9.755], [4.625, 0.981, 9.992], [3.319, 0.397, 9.19], [4.821, 4.295, 9.549], [9.335, 6.533, 11.439], [3.003, 5.303, 5.042], [2.064, 6.485, 7.205], [3.93, 2.039, 13.313], [2.839, 1.228, 12.446], [2.104, 3.958, 9.309], [7.072, 6.742, 12.485], [3.913, 1.186, 6.314], [7.96, 5.608, 11.63], [6.43, 4.101, 9.404], [4.254, 1.14, 14.654], [1.378, 5.879, 11.79], [9.46, 9.825, 6.096], [7.189, 5.243, 10.28], [7.665, 1.368, 7.928], [1.809, 9.397, 5.837], [8.078, 7.957, 9.6], [6.841, 5.403, 6.819], [6.835, 9.361, 7.846], [3.551, 7.999, 11.575], [0.602, 3.41, 9.71], [6.793, 7.977, 8.702], [0.389, 10.054, 5.312], [3.007, 0.001, 5.605], [1.524, 1.184, 11.509], [3.948, 2.685, 5.596], [3.43, 4.87, 8.92], [1.074, 7.456, 8.04], [0.328, 6.162, 5.275], [9.141, 1.09, 8.602], [9.542, 6.713, 6.153], [8.918, 1.842, 12.521], [3.537, 4.511, 7.369], [1.958, 0.746, 10.01], [6.834, 0.471, 11.464], [10.291, 4.795, 9.922], [3.166, 1.264, 7.76], [1.465, 8.93, 7.4], [0.948, 2.752, 11.228], [3.432, 9.262, 9.185], [2.218, 7.992, 5.075], [3.246, 3.484, 13.595], [8.904, 3.185, 13.427], [8.254, 5.712, 6.04], [8.761, 9.695, 12.49], [6.946, 0.243, 6.976], [8.478, 0.548, 11.643], [9.894, 8.905, 22.521], [2.89, 2.408, 20.952], [8.139, 4.812, 22.947], [8.142, 0.998, 21.432], [9.888, 2.41, 20.949], [4.641, 0.998, 21.435], [3.745, 4.83, 15.167], [6.676, 2.798, 17.701], [2.89, 7.656, 20.936], [1.142, 10.05, 22.953], [8.113, 0.275, 19.23], [8.145, 10.054, 22.953], [9.892, 5.128, 21.133], [6.392, 8.907, 22.525], [6.39, 10.383, 21.143], [1.143, 6.244, 21.415], [4.672, 5.824, 19.333], [4.579, 8.767, 18.684], [4.638, 10.053, 22.958], [3.821, 5.972, 16.866], [9.897, 7.656, 20.933], [2.892, 3.661, 22.534], [6.391, 3.664, 22.529], [8.139, 2.368, 22.904], [2.977, 9.969, 18.803], [9.89, 3.662, 22.531], [9.893, 10.382, 21.137], [4.18, 9.029, 14.554], [9.93, 4.962, 18.538], [7.287, 4.027, 16.141], [4.643, 2.366, 22.909], [4.652, 0.712, 19.3], [2.657, 10.112, 15.431], [1.142, 0.997, 21.431], [10.032, 10.146, 19.002], [1.19, 8.945, 19.353], [1.142, 7.608, 22.891], [2.79, 4.786, 18.289], [1.142, 4.806, 22.949], [0.152, 5.461, 15.252], [9.392, 4.406, 16.616], [3.047, 0.842, 17.213], [6.392, 5.129, 21.127], [8.144, 7.614, 22.886], [6.387, 2.409, 20.948], [2.893, 5.126, 21.135], [0.871, 7.613, 17.833], [8.142, 6.247, 21.413], [0.992, 0.948, 18.96], [4.643, 4.81, 22.949], [1.235, 5.83, 16.866], [2.891, 8.905, 22.523], [6.942, 8.398, 17.634], [6.239, 10.073, 18.609], [1.137, 2.363, 22.906], [1.036, 3.632, 18.425], [2.027, 5.724, 14.33], [8.194, 4.644, 19.416], [6.394, 7.659, 20.934], [1.524, 8.957, 14.198], [10.009, 9.187, 17.293], [0.975, 0.842, 15.449], [4.285, 3.436, 18.578], [6.555, 5.445, 17.545], [4.645, 7.613, 22.886], [9.729, 7.139, 15.067], [6.199, 4.204, 19.106], [2.892, 10.381, 21.14], [9.484, 6.847, 17.906], [5.318, 3.618, 15.584], [4.642, 6.245, 21.414], [8.452, 8.205, 16.233], [10.367, 3.872, 13.835], [1.428, 2.073, 17.131], [1.573, 4.245, 12.77], [4.782, 6.298, 13.985], [10.283, 10.127, 14.053], [5.299, 6.997, 17.848], [8.218, 8.233, 11.422], [8.481, 9.876, 15.227], [6.689, 8.069, 14.803], [2.753, 3.513, 16.484], [5.816, 0.273, 16.765], [0.495, 0.312, 12.307], [3.001, 7.643, 13.396], [4.746, 2.198, 17.009], [7.23, 5.586, 14.861], [8.064, 2.831, 14.732], [1.239, 6.116, 19.27], [2.367, 8.874, 17.039], [5.95, 10.0, 14.942]]}, "structure_after_r2SCAN": {"cell_angstrom": [10.5, 10.5, 28.0], "elements": "O O Si O Si O Si O O O O Si O Si O O Si O O O O O O Si O O O O Si O O O Si Si Si O O Si O O Si O Si O O Si Si O O Si O Si Si O Si Si O O O O O O O O O O O Si O O Si Si Hf O O Hf O Hf Hf O O O O O O Hf O Hf O O O O O Hf Hf O Hf Hf O O Hf Hf O O Hf Hf Hf O O Hf O Hf O O O O O O Hf Hf O O O Hf O Hf O O O O O O O O O O O O Hf O O O Hf Hf O Sc Mg O Sc Sc Mg O O O O O Sc Sc O O O O Sc", "tags": "1110001100010010101011111100111101111010010011000101000010111001101101012222221122122222112122221221112112112121112222121212112111211111211211211111111111111111111", "positions_angstrom": [[6.711, 2.666, 10.097], [3.45, 6.435, 9.362], [0.301, 6.175, 10.624], [10.055, 2.446, 8.838], [4.059, 4.326, 5.888], [10.076, 6.903, 7.68], [6.388, 6.619, 13.895], [8.181, 4.297, 12.358], [9.13, 8.247, 5.801], [6.52, 6.773, 7.643], [8.006, 0.011, 5.733], [3.965, 7.901, 9.955], [5.602, 4.932, 5.822], [1.937, 6.441, 5.58], [0.917, 7.35, 9.656], [5.473, 0.71, 6.47], [5.813, 1.559, 10.865], [7.048, 4.171, 7.875], [5.22, 2.209, 12.229], [9.766, 10.467, 7.586], [9.075, 0.444, 10.078], [5.562, 7.942, 9.772], [4.652, 0.944, 9.931], [3.338, 0.361, 9.151], [4.814, 4.257, 9.549], [9.344, 6.534, 11.394], [3.003, 5.303, 5.042], [2.064, 6.485, 7.205], [3.939, 2.026, 13.192], [2.846, 1.132, 12.404], [2.109, 3.965, 9.301], [7.068, 6.791, 12.368], [3.913, 1.186, 6.314], [7.956, 5.627, 11.545], [6.423, 4.089, 9.386], [4.258, 1.194, 14.557], [1.397, 5.881, 11.715], [9.46, 9.825, 6.096], [7.161, 5.268, 10.215], [7.665, 1.368, 7.928], [1.809, 9.397, 5.837], [8.107, 7.939, 9.553], [6.841, 5.403, 6.819], [6.835, 9.361, 7.846], [3.536, 8.046, 11.494], [0.611, 3.403, 9.689], [6.793, 7.977, 8.702], [0.389, 10.054, 5.312], [3.007, 0.001, 5.605], [1.528, 1.13, 11.461], [3.948, 2.685, 5.596], [3.439, 4.863, 8.918], [1.074, 7.456, 8.04], [0.328, 6.162, 5.275], [9.141, 1.09, 8.602], [9.542, 6.713, 6.153], [8.935, 1.875, 12.327], [3.537, 4.511, 7.369], [1.976, 0.671, 9.978], [6.852, 0.429, 11.39], [10.292, 4.785, 9.896], [3.166, 1.264, 7.76], [1.465, 8.93, 7.4], [0.986, 2.71, 11.179], [3.482, 9.236, 9.083], [2.218, 7.992, 5.075], [3.24, 3.471, 13.401], [8.912, 3.177, 13.271], [8.254, 5.712, 6.04], [8.749, 9.687, 12.456], [6.946, 0.243, 6.976], [8.495, 0.521, 11.58], [9.88, 9.126, 22.171], [2.876, 2.629, 20.602], [8.125, 5.033, 22.598], [8.129, 1.219, 21.083], [9.874, 2.631, 20.599], [4.627, 1.219, 21.086], [3.751, 4.807, 14.957], [6.683, 2.87, 17.509], [2.877, 7.877, 20.586], [1.128, 10.271, 22.603], [8.123, 0.392, 18.928], [8.131, 10.275, 22.604], [9.878, 5.35, 20.783], [6.379, 9.128, 22.175], [6.377, 10.604, 20.794], [1.13, 6.464, 21.066], [4.663, 5.993, 19.006], [4.58, 8.849, 18.424], [4.625, 10.274, 22.608], [3.749, 6.034, 16.59], [9.883, 7.877, 20.583], [2.879, 3.882, 22.184], [6.378, 3.886, 22.179], [8.126, 2.589, 22.555], [2.989, 10.023, 18.543], [9.876, 3.883, 22.181], [9.88, 10.604, 20.787], [4.236, 9.055, 14.388], [9.95, 5.078, 18.261], [7.304, 4.014, 15.922], [4.63, 2.587, 22.559], [4.643, 0.834, 18.979], [2.731, 10.174, 15.185], [1.128, 1.218, 21.081], [10.014, 10.2, 18.692], [1.167, 9.029, 19.019], [1.128, 7.828, 22.542], [2.773, 4.868, 18.039], [1.128, 5.027, 22.599], [0.117, 5.529, 14.984], [9.377, 4.486, 16.368], [3.016, 0.897, 16.978], [6.378, 5.35, 20.778], [8.131, 7.835, 22.537], [6.373, 2.63, 20.599], [2.88, 5.347, 20.785], [0.894, 7.724, 17.47], [8.129, 6.468, 21.064], [0.922, 1.05, 18.676], [4.63, 5.031, 22.6], [1.15, 5.869, 16.617], [2.878, 9.126, 22.174], [6.969, 8.449, 17.503], [6.252, 10.131, 18.418], [1.124, 2.584, 22.556], [1.023, 3.723, 18.189], [2.028, 5.722, 14.163], [8.177, 4.817, 19.096], [6.38, 7.88, 20.585], [1.561, 8.942, 14.058], [10.029, 9.288, 16.93], [0.964, 0.852, 15.227], [4.292, 3.563, 18.319], [6.509, 5.543, 17.192], [4.632, 7.834, 22.537], [9.742, 7.249, 14.822], [6.185, 4.368, 18.806], [2.878, 10.602, 20.79], [9.467, 6.979, 17.638], [5.33, 3.617, 15.372], [4.629, 6.466, 21.064], [8.418, 8.173, 16.088], [10.364, 3.874, 13.66], [1.392, 2.133, 16.875], [1.585, 4.218, 12.631], [4.795, 6.262, 13.805], [10.303, 10.055, 13.987], [5.254, 7.114, 17.474], [8.218, 8.242, 11.366], [8.267, 9.879, 15.074], [6.626, 7.944, 14.813], [2.734, 3.55, 16.264], [5.843, 0.324, 16.579], [0.467, 0.278, 12.24], [3.011, 7.626, 13.296], [4.749, 2.211, 16.824], [7.292, 5.508, 14.583], [8.099, 2.76, 14.576], [1.248, 6.266, 18.954], [2.446, 8.911, 16.78], [6.104, 9.991, 14.814]]}, "run_times": ["melt and quench of 2 cells with the learned potential PET-MAD, 64 runs (163 atoms): 2,967 to 6,470 s each on 4 vCPUs (AMD EPYC, Intel Xeon).", "r²SCAN relaxation, 128 runs (163 atoms): 99 to 826 s each on 16 vCPUs (AMD EPYC, Intel Xeon).", "HSE06 single point, 4 runs (163 atoms): 669 to 952 s each on 16 vCPUs (Intel Xeon)."]}